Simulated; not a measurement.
{"formula": "FeSbO4", "space_group": "I-4m2", "property": "Mössbauer parameters", "of": {"nucleus": "121Sb"}, "method": {"name": "r²SCAN", "program": "dft", "known_error": "In our tests its isomer shifts missed 16 measured ones by 0.5 mm/s on average, and its quadrupole couplings missed 83 measured ones of various elements, three of them Sb's, by 10% in the median."}, "notes": ["The parameters are for atoms at rest. Velocities are for the γ ray of 37.13 keV. They are calculated without the U, on the structure and in the magnetic order that r²SCAN+U gave. The coupling is eQVzz, for the ground level's tabulated quadrupole moment Q of −543 mb (Stone, IAEA, INDC(NDS)-0833, 2021).", "The hyperfine field rests on the calculated magnetic order, leaves out its orbital and dipolar parts, and isn't given as a value. At Sb in Pd₂MnSb it was 15% too large (Phys. Rev. C 13, OSTI 7362589).", "The isomer shift is against InSb, from the density at the nucleus by a straight line that is fitted to the measured shifts of 16 sites. In our tests that line put InSb itself at +0.47 mm/s, and not at zero. How well it ranks similar crystals hasn't been tested.", "Spin–orbit coupling is left out, which can move the gradients at and beside Sb. In our tests it moved some heavy elements' by next to nothing, and Bi's in Bi₂Se₃ by over half.", "The gradients are those of the magnetic state, whose order, uneven filling of the orbitals or slight distortion can give a site a gradient or an asymmetry that the structure's symmetry forbids.", "The remaining notes are on the crystal's structure and ground state.", "In our tests on oxides, the gap in r²SCAN with a U missed measured ones by 0.5 eV on average, and was about as often too wide as too narrow.", "r²SCAN+U can choose the wrong magnetic order, or give one to a crystal that really has none."], "caution": "The crystal's structure or ground state is in some doubt; see the notes after the results.", "values": {"sites": {"Sb": {"isomer_shift_mm_per_s": 8.19, "quadrupole_coupling_mm_per_s": 5.39, "Vzz_1e21_V_per_m2": -12.3, "asymmetry": 0.0, "Vzz_axis": "along c (towards a neighbouring O)", "contact_hyperfine_field_T": null}}}, "structure": {"cell": {"a": 3.884, "c": 9.873}, "sites": [["Fe", "2a", 0, 0, 0], ["Sb", "2c", 0, 0.5, 0.25], ["O", "4e", 0, 0, 0.2108], ["O", "4f", 0, 0.5, 0.0517]], "relaxed_in": "r²SCAN+U (U = 2.5 eV on Fe)", "starting_structure": "a calculated one from the Alexandria database"}, "ground_state": {"method": "r²SCAN+U", "program": "dft", "energy_above_hull_meV_per_atom": 48, "magnetic_order": "antiferromagnetic"}, "notes_on_the_results": {"notes": ["At Sb the calculation gives a contact hyperfine field of zero.", "By Löwdin's projections, Sb's valence shell holds 0.97 s and 1.74 p electrons, of which the p orbital along the axis of Vzz holds 0.58 electrons, and the two across it 0.58 each on average. These counts move charge from anions to cations, so they compare only between sites with like neighbours, and to about 0.03 electron. In our tests an imbalance of under 0.2 electron followed the gradient poorly. In a few test crystals an s electron was worth about −19 mm/s of shift, and a p electron +1.", "The remaining notes are on the crystal's structure and ground state.", "The crystal lies 48 meV per atom above another structure of this formula, one from the Materials Project in space group I4_1md."]}, "run_times": {"this_property": ["r²SCAN single point (12 atoms, 72 k-points, spin-polarised): 11 s on 4 vCPUs (AMD EPYC).", "r²SCAN single point (12 atoms, 300 k-points, spin-polarised): 10 s on 16 vCPUs (AMD EPYC).", "r²SCAN single point with electric field gradients (12 atoms, 300 k-points, spin-polarised): 31 s on 16 vCPUs (AMD EPYC).", "r²SCAN single point (12 atoms, 300 k-points, spin-polarised): 26 s on 16 vCPUs (AMD EPYC).", "Together these used 19 vCPU-minutes."]}}